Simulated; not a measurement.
{"formula": "Ca2LaRuO6", "space_group": "P2_1/c", "property": "refractive index and optical absorption", "method": {"name": "r²SCAN by independent particles, moved to HSE06's gap, without excitons, local fields, phonons or spin–orbit coupling", "program": "dft", "known_error": "We have no test on magnets, and in our tests on 54 other crystals with direct gaps over 1.2 eV, it missed the refractive index measured below the gap by 3% on average."}, "notes": ["In a magnet one shift for all transitions is crude, and those within an ion's own shell, which colour many such crystals, are missing. r²SCAN misplaces the f levels of La, so the transitions from or to them are unreliable.", "The onsets share the error of HSE06's gap. In our one test on a magnet of a 4d or 5d metal HSE06's gap was about 2 eV wider than the measured one, and in 44 magnetic insulators of 3d metals it missed by 0.7 eV on average.", "The remaining notes are on the crystal's structure and ground state.", "r²SCAN can choose the wrong magnetic order, or give one to a crystal that really has none."], "caution": "The crystal's structure or ground state is in some doubt; see the notes after the results.", "values": {"refractive_index_at_long_wavelengths": 2.21, "electronic_permittivity": 4.9, "refractive_index_at_589_nm": 2.34, "refractive_index_at_589_nm_by_polarisation": {"at 62° from a": 2.29, "along b": 2.35, "at 27° from c": 2.37}, "birefringence_at_long_wavelengths": 0.053, "birefringence_at_589_nm": 0.083, "abbe_number": 10, "onset_of_direct_absorption_at_1_per_μm_eV": 2.98, "onset_above_band_gap_eV": 0.12, "onset_of_direct_absorption_at_10_per_μm_eV": 3.18, "direct_absorption_at_589_nm_per_μm": 0, "efficiency_of_an_ideal_solar_cell_0.5_μm_thick_by_direct_absorption_percent": 4.6}, "structure": {"cell": {"a": 5.597, "b": 5.959, "c": 9.906, "beta": 124.62}, "sites": [["Ca", "4e", 0.2504, 0.0525, 0.736], ["La", "2a", 0, 0, 0], ["Ru", "2d", 0.5, 0, 0.5], ["O", "4e", 0.1571, 0.0733, 0.2791], ["O", "4e", 0.2567, 0.6701, 0.0454], ["O", "4e", 0.4196, 0.228, 0.0834]], "relaxed_in": "r²SCAN", "starting_structure": "a guess, made by putting other elements into a known structure and scaling its cell"}, "ground_state": {"method": "r²SCAN", "program": "dft", "energy_above_hull_meV_per_atom": 83, "magnetic_order": "antiferromagnetic"}, "notes_on_the_results": {"notes": ["Every transition is moved up by 1.31 eV, which makes the least direct gap 2.86 eV, as in HSE06. That is also its band gap.", "The transition across r²SCAN's least direct gap is forbidden or nearly so: its Kane energy 2|p|²/m is under 0.01 eV. The first transition at that point whose mean Kane energy is 1 eV or more lies 1.45 eV higher.", "The polarisations' onsets lie close together: their spread, from where one reaches 1 per μm to where all do, is 0.06 eV.", "Up to 10 eV, the mean ε₂, smoothed by 0.1 eV, has peaks of 3.8 at 3.3 eV, 6.1 at 4.4 eV, 5.2 at 7.1 eV and 6.1 at 8.2 eV.", "Sunlight (AM1.5G) offers 2.7 mA/cm² above the band gap of 2.86 eV, of which a film 500 nm thick on a mirror, with no reflection at its front, absorbs 2.0. With only the radiative loss of a perfect absorber with that gap, a film's efficiency would be 4.6%.", "The remaining notes are on the crystal's structure and ground state.", "The crystal lies 83 meV per atom above another structure of this formula, one from the Materials Project in space group Pc.", "Without a U, the gap in r²SCAN of a compound with moments on an open d shell can be several times too narrow.", "The ground state leaves out spin–orbit coupling, which is strong on Ru, and can change or remove the moments, and with them the order and any gap."]}, "run_times": {"this_property": ["HSE06 single point with band energies (40 atoms, 18 k-points, bands at 9 k-points, spin-polarised): 89 s on 32 vCPUs (Intel Xeon).", "r²SCAN single point with independent-particle optics (40 atoms, 80 k-points, 391 bands, k·p interpolation between the k-points, spin-polarised): 2.2 min on 16 vCPUs (AMD EPYC).", "r²SCAN single point with independent-particle optics (40 atoms, 80 k-points, 1 k-point for the optics, 164 empty bands, spin-polarised): 70 s on 16 vCPUs (AMD EPYC).", "Together these used 1.7 vCPU-hours."]}}